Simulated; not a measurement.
{"formula": "MgV4O8F4", "space_group": "P1", "property": "magnetic ground state among collinear orders", "method": {"name": "r²SCAN+U (U = 1 eV on V)", "program": "dft", "known_error": "On oxides and halides with a U in our tests, it told rightly whether a magnet has a net moment or is an antiferromagnet in 158 of 184, missed measured ordered moments by 0.3 μB on average, and gave an order to 10 of 11 that really have none. Its competing phases and elements may have used any of our builds. Put on one zero, their energies agreed within 0.13 meV per atom in nine of ten, but about one magnetic run in fifty ended in another state."}, "notes": ["The moments are spins alone, and a site's is that within a sphere whose radius is about 0.4 of its atom's shortest bond.", "A label such as V1 counts that element's sites, in the structure's order.", "A U can give moments to a compound with one d electron that really has none, as it does the metal SrVO₃, and VO₂, whose ions really pair."], "caution": "Some of these results are doubtful; see the notes after them.", "values": {"magnetic_order": "antiferromagnetic", "kind_of_order_is_decided_in_this_method": false, "net_moment_μB_per_formula_unit": 0.0, "site_moments_μB": {"V1": [0.07, -0.07], "V2": [0.73, -0.73], "V4": [0.75, -0.75], "O3": [0.09, -0.09], "O5": [0.03, -0.03], "O8": [0.08, -0.08]}, "list_of_orders": [{"order": "the ground state's order (spins opposed in none of the V2–V4 pairs at 4.79 Å, none of the V2–V2 pairs at 4.97 Å, none at 5.33 Å, none of the V2–V4 pairs at 5.33 Å and all at 5.38 Å)", "energy_meV_per_magnetic_atom": -0.4}, {"order": "parallel spins", "energy_meV_per_magnetic_atom": 0}, {"order": "spins opposed in all of the V2–V4 pairs at 4.79 Å, all of the V2–V2 pairs at 4.97 Å, none at 5.33 Å, all of the V2–V4 pairs at 5.33 Å and none at 5.38 Å", "energy_meV_per_magnetic_atom": 0.1}]}, "structure": {"cell": {"a": 4.975, "b": 5.333, "c": 8.836, "alpha": 82.46, "beta": 77.57, "gamma": 67.19}, "sites": [["Mg", "1a", -0.0055, 0.0106, -0.0027], ["V", "1a", 0.0092, 0.6421, 0.4356], ["V", "1a", 0.2353, -0.0031, 0.6423], ["V", "1a", 0.3281, 0.434, 0.8979], ["V", "1a", 0.6595, 0.5443, 0.1654], ["O", "1a", -0.001, 0.6172, 0.0164], ["O", "1a", 0.0371, 0.3919, 0.5686], ["O", "1a", 0.1588, 0.8759, 0.4977], ["O", "1a", 0.267, 0.1811, 0.83], ["O", "1a", 0.3076, 0.5121, 0.3015], ["O", "1a", 0.3982, 0.6571, 0.7568], ["O", "1a", 0.6007, 0.3327, 0.0129], ["O", "1a", 0.7421, 0.6615, 0.3142], ["F", "1a", 0.4042, 0.8418, 0.0665], ["F", "1a", 0.6307, 0.954, 0.5415], ["F", "1a", 0.8825, 0.0284, 0.7837], ["F", "1a", 0.9195, 0.1751, 0.2011]], "relaxed_in": "r²SCAN+U (U = 1 eV on V)", "starting_structure": "a calculated one from the Materials Project"}, "ground_state": {"method": "r²SCAN+U", "program": "dft", "energy_above_hull_meV_per_atom": 94}, "notes_on_the_results": {"notes": ["By their coarse meshes of k-points, the list's energies can be several meV off.", "The lowest orders that were compared lie within 1 meV per magnetic atom of each other, so in this method the crystal would order only below about 10 K, if at all, unless other pairs of spins couple more strongly.", "The magnetic order is undecided, since the lowest states are too close to rank with confidence. One of them has a net moment of 2.0 μB per formula unit, and the values are for another. Spins are parallel out to 5.33 Å, and opposed in all of the V2–V4 pairs at 5.38 Å and in all at 5.43 Å. The spins form (001) layers 4.1 to 4.5 Å apart, two up and two down.", "This is the lowest state found from 17 collinear starts. The list's distances and energies, per magnetic atom, are from rougher runs with fewer k-points, on the structure relaxed from parallel spins. With the full k-points, and relaxed only where that promised a gain, this state lies 0.4 meV per magnetic atom below parallel spins. Relaxing this order promised next to no gain, so its structure is the one to which the parallel start relaxed. The gap depends on the order: in r²SCAN+U and on the same k-points, another state, with a net moment of 2.0 μB per formula unit, has a gap that is 0.12 eV narrower. In the rougher runs, an opposed order at +0.1 meV per magnetic atom has a gap in r²SCAN+U that is 0.33 eV wider than parallel spins'. The list leaves out further states, from +0.2 up. The atoms that count as magnetic here are half of the V.", "The electrons with a U may settle in several states, and this is the lowest that a search found in this cell."]}}